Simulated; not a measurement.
{"formula": "W3MoTe2Se6", "space_group": "P-6m2", "property": "lattice thermal conductivity", "of": {"temperature_K": 300}, "method": {"name": "the phonons' Boltzmann equation with three-phonon, four-phonon and isotope scattering, and wave-like tunnelling between branches, on forces from r²SCAN+rVV10", "program": "The DFT code, phono3py 4.13 and FourPhonon 1.3, with our own scripts for the force constants", "known_error": "In our test of r²SCAN+rVV10 near 300 K on 14 crystals of layers or chains, and none of molecules, it was typically a factor of 1.4 from the measured value, and mostly too high."}, "notes": ["The conductivity is a mean over directions, for the perfect lattice as it is at 0 K, whether or not that survives to this temperature.", "The force constants were fitted to the forces in 90 randomly displaced supercells, with Born charges found by perturbation theory with r²SCAN.", "Across weak bonds the value is the least sure: in three layered crystals, other random supercells moved it by 11 to 24%, and the ratio of the best direction to the worst by up to 37%.", "The strongest bonds set the cubic forces' share, which says little of a loosely held atom.", "The carriers' medians are weighted by the heat that each mode carries, and that of the free path needn't be the product of the other two. These medians follow whichever modes still carry the heat, so more scattering can raise them.", "The carriers' speed along a direction is only its part that way, and the figures that name no direction are of the mean.", "Branches are counted from the lowest at each wavevector.", "The phonons' mesh has 675 wavevectors, and a listed mode's share of the heat is that of all its equivalent wavevectors together. The modes nearest Γ also stand for the longer waves that the mesh misses, so their shares, and those of the lowest frequencies, depend on the mesh.", "The grains' walls are taken to scatter every phonon. The values by axis within one grain include tunnelling.", "The crystal is taken as perfectly ordered, and any mixing of its elements on one kind of site, as in a solid solution, would usually lower the conductivity, and greatly if their masses differ widely.", "An element's sites are numbered in the order in which the structure lists them.", "Wavevectors q are in the reciprocal axes of the conventional cell.", "The values leave out spin–orbit coupling.", "The remaining notes are on the crystal's structure and ground state.", "Without spin–orbit coupling, a narrow gap in r²SCAN+rVV10 of a compound of Sb, Te, Hg or Tl can be too wide as well as too narrow."], "caution": "Some of these results are doubtful; see the notes after them.", "structure": {"cell": {"a": 3.354, "c": 26.874}, "sites": [["W", "1a", 0, 0, 0], ["W", "2h", "1/3", "2/3", 0.2429], ["Mo", "1b", 0, 0, 0.5], ["Te", "2h", "1/3", "2/3", 0.4305], ["Se", "2g", 0, 0, 0.1816], ["Se", "2g", 0, 0, 0.3042], ["Se", "2h", "1/3", "2/3", 0.0613]], "relaxed_in": "r²SCAN+rVV10", "starting_structure": "a calculated one from the Alexandria database"}, "values": {"conductivity_W_per_m_K": 30, "conductivity_by_axis_W_per_m_K": {"a": 44, "b": 44, "c": 1.6}, "isotopically_pure_conductivity_W_per_m_K": 32, "conductivity_in_100_nm_grains_W_per_m_K": 13, "conductivity_by_axis_within_one_100_nm_grain_W_per_m_K": {"a": 19, "b": 19, "c": 0.52}, "frequency_below_which_heat_is_carried_in_100_nm_grains_cm-1": {"50%": 79, "90%": 118}, "percent_of_heat_by_the_lowest_three_branches_in_100_nm_grains": 24, "lattice_thermal_diffusivity_mm2_per_s": 17, "isochoric_heat_capacity_MJ_per_m3_K": 1.77, "heat_carriers": {"median_free_path_nm": 130, "median_speed_km_per_s": 2.5, "median_lifetime_ps": 49, "percent_of_heat_capacity_that_carries_half_the_heat": 3.3}, "heat_carriers_along_the_best_direction": {"median_speed_km_per_s": 2.1, "median_lifetime_ps": 49, "percent_of_heat_capacity_that_carries_half_the_heat": 2.3}, "heat_carriers_along_the_worst_direction": {"median_speed_km_per_s": 1.3, "median_lifetime_ps": 140, "percent_of_heat_capacity_that_carries_half_the_heat": 0.09}, "frequency_below_which_heat_is_carried_cm-1": {"50%": 63, "90%": 104}, "percent_of_heat_by_frequency_cm-1": {"0 to 40": 24, "40 to 60": 21, "60 to 80": 20, "80 to 100": 21, "100 to 120": 9, "over 120": 4}, "percent_of_heat_by_branch": {"1": 7, "2": 8, "3": 8, "4": 7, "5": 7, "6": 7, "7 to 36": 57}, "modes_that_carry_the_most_heat": [{"branch": 9, "at": "q = (1/15, 0, 1/3)", "equivalent_wavevectors": 12, "frequency_cm-1": 36, "speed_km_per_s": 4.2, "lifetime_ps": 130, "percent_of_heat": 4.3}, {"branch": 8, "at": "q = (1/15, 0, 0)", "equivalent_wavevectors": 6, "frequency_cm-1": 35, "speed_km_per_s": 4.3, "lifetime_ps": 160, "percent_of_heat": 3.2}, {"branch": 10, "at": "q = (1/15, 0, 1/3)", "equivalent_wavevectors": 12, "frequency_cm-1": 37, "speed_km_per_s": 3.6, "lifetime_ps": 97, "percent_of_heat": 1.6}, {"branch": 9, "at": "q = (1/15, 1/15, 1/3)", "equivalent_wavevectors": 12, "frequency_cm-1": 58, "speed_km_per_s": 3.8, "lifetime_ps": 75, "percent_of_heat": 1.6}, {"branch": 9, "at": "q = (2/15, 0, 1/3)", "equivalent_wavevectors": 12, "frequency_cm-1": 67, "speed_km_per_s": 3.8, "lifetime_ps": 85, "percent_of_heat": 1.6}, {"branch": 9, "at": "q = (2/15, 1/15, 1/3)", "equivalent_wavevectors": 24, "frequency_cm-1": 83, "speed_km_per_s": 3.0, "lifetime_ps": 58, "percent_of_heat": 1.4}, {"branch": 11, "at": "q = (2/15, 1/15, 1/3)", "equivalent_wavevectors": 24, "frequency_cm-1": 83, "speed_km_per_s": 3.1, "lifetime_ps": 55, "percent_of_heat": 1.4}, {"branch": 10, "at": "q = (2/15, 1/15, 1/3)", "equivalent_wavevectors": 24, "frequency_cm-1": 83, "speed_km_per_s": 3.1, "lifetime_ps": 57, "percent_of_heat": 1.4}], "heat_capacity_weighted_anharmonic_linewidth_percent_of_frequency": 0.28, "cubic_forces_at_classical_thermal_displacements_percent_of_harmonic": 12, "four_phonon_percent_of_heat_carrying_phonons_scattering": 2, "tunnelling_percent_of_conductivity": 0}, "ground_state": {"method": "r²SCAN+rVV10", "program": "dft", "energy_above_hull_meV_per_atom": 26, "magnetic_order": "none"}, "notes_on_the_results": {"notes": ["The conductivity would be 3% higher without four-phonon scattering, and 14% lower in the relaxation-time approximation.", "Our own correction for the longest sound waves, which phono3py's mesh samples poorly, gives 6% of the conductivity.", "By the fitted force constants, the lowest optical mode at Γ is 15 cm⁻¹, moving the atoms mostly perpendicular to c, with 32% of its kinetic energy on Te, 30% on W (30% on W1), 26% on Se (26% on Se3) and 12% on Mo; and the lowest mode of the waves that double the cell, at A, is 8 cm⁻¹, moving the atoms mostly perpendicular to c, with 35% of its kinetic energy on Te, 28% on W (28% on W2), 24% on Se (12% on Se2 and 12% on Se1) and 13% on Mo. Under 40 cm⁻¹ the fit can be off by tens of cm⁻¹, and can hide a weak instability. A mode can be low because its atoms are heavy, so these shares needn't show which atom is held most loosely.", "In its harmonic spectrum, by frozen waves, a mode at Γ or on the zone's boundary is too soft, beside the calculation's noise, to be sure of its frequency or that it's real.", "The remaining notes are on the crystal's structure and ground state.", "Learned potentials relaxed some other structures of this formula and put them higher, and DFT didn't calculate them, so one may still be lower."]}, "run_times": {"this_property": ["Drawing of randomly displaced supercells: 1 s on 4 vCPUs (AMD EPYC).", "r²SCAN+rVV10 single point, 94 runs: from 7 s (36 atoms, 10 k-points) to 36 s (60 atoms, 12 k-points) on 16 vCPUs (AMD EPYC), summing to 32 min.", "r²SCAN DFPT permittivity and Born charges with their ground state (12 atoms, 162 k-points, further k-points of its own for the field's response): 39 s on 16 vCPUs (AMD EPYC).", "phono3py and FourPhonon, phonon Boltzmann transport with three-phonon scattering and randomly sampled four-phonon processes, after a fit of force constants to given forces (12 atoms, 675 three-phonon q-points): 3.3 min on 16 vCPUs (Intel Xeon).", "Together these used 9.5 vCPU-hours."]}}